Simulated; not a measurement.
{"formula": "Ag2BeSnS4", "space_group": "I-4", "property": "point defect", "of": {"defect": "Sb on Sn's site"}, "method": {"name": "HSE06 supercell at one k-point, with the atoms held where r²SCAN left them after a search in PBEsol, and corrected for its size", "program": "VASP 6.6.1, with our DFT code for the band gap and the permittivities, and pydefect 0.10.1 for the correction"}, "notes": ["Charges from +1 to −1 were calculated, in a supercell of 48 atoms whose images lie 10.4 Å apart. There, at one mean-value k-point, away from Γ, VASP relaxed eight defect structures with PBEsol, and then, with r²SCAN, the best at each charge that the defect held. A relaxation stops, often at its first step in the second functional, once it is predicted to gain under 4 meV more in the first or 8 meV in the second, and that gain is counted. One that runs out of steps may have up to 50 meV left. The size correction (after Kumagai and Oba) uses a static permittivity of 9.5 to 9.7 by axis.", "VASP then ran HSE06 on three of the defect's structures and on the perfect cell, with the atoms held. Those are the states that were stable in r²SCAN or might become so, and the hybrid hasn't tested any other charge. The valence-band top is the perfect cell's highest level, moved by r²SCAN's step from its k-point to the true top, and the gap of 2.1 eV is HSE06's by our DFT code. These values leave out spin–orbit coupling, which hardly changes the ground state's gap.", "Only the nearest neighbours are listed, so longer bonds may be left out.", "The remaining notes are on the crystal's structure and ground state.", "r²SCAN puts Cu's and Ag's filled d levels too high, so such a compound's gap is typically 0.6 to 1.1 eV too narrow, and can close."], "structure": {"cell": {"a": 5.734, "c": 10.32}, "sites": [["Ag", "2a", 0, 0, 0], ["Ag", "2c", 0, 0.5, 0.25], ["Be", "2b", 0, 0, 0.5], ["Sn", "2d", 0, 0.5, 0.75], ["S", "8g", 0.2079, 0.2273, 0.6133]], "relaxed_in": "r²SCAN", "starting_structure": "a calculated one from the Alexandria database"}, "values": {"host_band_gap_eV": 2.08, "stable_charges": [1, 0, -1], "transition_levels": [{"charges": "+1/0", "above_valence_band_eV": 1.31, "below_conduction_band_eV": 0.77}, {"charges": "0/-1", "above_valence_band_eV": 1.71, "below_conduction_band_eV": 0.37}]}, "ground_state": {"method": "r²SCAN", "program": "our DFT code", "energy_above_hull_meV_per_atom": 2, "magnetic_order": "none"}, "notes_on_the_results": {"notes": ["As the Fermi level rises through the gap, the defect's charge goes from +1 to 0, then −1. (+1/0) lies 1.31 eV above the valence-band top and 0.77 eV below the conduction-band bottom. (0/−1) lies 1.71 eV above the valence-band top and 0.37 eV below the conduction-band bottom.", "Counting from the valence-band top, the study from r²SCAN's energies, in the same gap, has (+1/0) at 1.19 eV; (0/−1) at 1.62 eV.", "At a charge of +1, it has 4 S at 2.41 Å, where Sn had 4 S at 2.42 Å. At a charge of 0, with one unpaired electron and 85% of the atoms' spin on four S and one Sb, it has 4 S at 2.51 Å, where Sn had 4 S at 2.42 Å. At a charge of −1, it has 4 S at 2.63 to 2.67 Å, where Sn had 4 S at 2.42 Å."], "on_the_method": {"known_error": "Twenty donors' levels were 0.13 eV from measured ones on average, but the eight deeper than 0.1 eV were 0.3 off and the worst 1.2."}}, "run_times": {"this_property": ["Our DFT code, r²SCAN single point (8 atoms, 4×4×4 k-mesh): 7 s on 4 vCPUs (AMD EPYC).", "Our DFT code, HSE06 single point with band energies (8 atoms, 5×5×5 k-mesh, bands at 3 k-points): 65 s on 16 vCPUs (AMD EPYC).", "Our DFT code, r²SCAN single point with band energies (8 atoms, 5×5×5 k-mesh, bands at 4 k-points): 8 s on 4 vCPUs (AMD EPYC).", "Our DFT code, r²SCAN DFPT Γ-point phonons, permittivity and Born charges with their ground state (8 atoms, 128 k-points, further k-points of its own for the field's response): 47 s on 16 vCPUs (AMD EPYC).", "pydefect, finite-size charge corrections, 9 runs: 2 to 3 s each on 4 vCPUs (AMD EPYC), summing to 23 s.", "Its runs, timed or not, include those on the perfect crystal, and the semilocal search for the defect's structures."]}}